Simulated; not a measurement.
{"formula": "Ti3C2O", "space_group": "C2/m", "property": "surface energy and work function", "of": {"face": "(1 3 1)", "termination": "Ti3C2O, with Ti3C2O at 2.15 Å beneath it as cut"}, "method": {"name": "r²SCAN on a slab", "program": "dft", "known_error": "In our r²SCAN tests, work functions were 0.2 eV too low on average and up to 0.7 (37 faces of 16 crystals), and five elements' mean surface energies within 21% of measurement; compounds' are untested."}, "notes": ["The surface stress is rough: in our test on one face of a metal, it went from 0.8 to 1.9 N/m with the mesh and the thickness.", "The cut breaks 14.3 Ti–C (2.09 to 2.16 Å) and 7.2 Ti–O (2.19 to 2.22 Å) bonds per nm², for the two new faces together.", "The slab is bare and stoichiometric. A learned potential (PET-OMat) chose its cut and starting positions, from which r²SCAN relaxed it. A reconstruction may have been missed, and no other thickness was tried."], "structure": {"cell": {"a": 5.276, "b": 9.124, "c": 5.299, "beta": 109.52}, "sites": [["Ti", "4i", 0.2639, 0, 0.7561], ["Ti", "8j", 0.2487, 0.3388, 0.764], ["C", "2a", 0, 0, 0], ["C", "2d", 0, 0.5, 0.5], ["C", "4g", 0, 0.3333, 0], ["O", "4h", 0, 0.166, 0.5]], "relaxed_in": "r²SCAN", "starting_structure": "a guess, made by putting other elements into another crystal's structure, and relaxing or resizing it with learned potentials", "slab": {"atoms": 60, "thickness_A": 10.8, "surface_cell": {"a": 6.82, "b": 8.64, "gamma": 71.4}}}, "values": {"surface_energy_J_per_m2": 1.68, "work_function_eV": 3.19, "tensile_surface_stress_averaged_over_directions_N_per_m": 3.4, "outer_atoms_move_out_from_slab_middle_A": {"Ti": {"least": -0.17, "greatest": -0.04}, "O": 0.0, "C": 0.04}}, "ground_state": {"method": "r²SCAN", "program": "dft", "energy_above_hull_meV_per_atom": 0, "magnetic_order": "none"}, "run_times": {"this_property": ["The learned potential PET-OMat, first guess at the structure, which DFT may not use (12 atoms): 11 s on 4 vCPUs (AMD EPYC).", "The learned potential PET-OMat, screening and relaxations of candidate slabs, 3 runs (at most 112 atoms): from 69 s (1 face) to 4.9 min (17 faces) on 16 vCPUs (AMD EPYC), summing to 7.5 min.", "r²SCAN relaxation in a fixed cell, 3 runs (cell with vacuum): from 50 s (60 atoms, 30 k-points, 5 steps) to 88 s (72 atoms, 28 k-points, 5 steps) on 16 vCPUs (AMD EPYC), summing to 3.3 min.", "r²SCAN single point, 6 runs: from 27 s (12 atoms, 1,674 k-points) to 2.1 min (72 atoms, 66 k-points, cell with vacuum) on 16 vCPUs (AMD EPYC), summing to 7.2 min.", "Together these used 4.8 vCPU-hours.", "These runs were for 3 cuts of its faces together."]}}